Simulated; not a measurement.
{"formula": "Ge4Se3S", "space_group": "P-1", "property": "point defect", "of": {"defect": "Ga on Ge's site", "site": ["Ge", "2i", 0.244, 0.8698, 0.3799]}, "method": {"name": "r²SCAN+rVV10 supercell at one k-point, searched from several starting structures in PBEsol, corrected for its size, and set against HSE06's band edges, with the energies of the states that are stable or nearly so from a larger supercell of 144 atoms", "program": "VASP 6.6.1, with our DFT code for the band edges and the permittivity, and pydefect 0.10.1 for the correction", "known_error": "Twenty donors' levels were 0.15 eV from measured ones on average, but the seven deeper than 0.1 eV were 0.4 off and the worst 1.4; formation energies were 0.5 eV off for Schottky and Frenkel pairs, nearly all in halides, and a like calculation of neutral oxygen vacancies was 0.8 eV off; those tests had no larger supercell."}, "notes": ["The remaining notes are on the crystal's structure and ground state.", "The gap in r²SCAN+rVV10 is typically 20 to 30% too narrow, by our tests."], "caution": "Some of these results are doubtful; see the notes after them.", "values": {"host_band_gap_eV": 1.45, "stable_charges": [1, 0, -1], "transition_levels": [{"charges": "+1/0", "above_valence_band_eV": 0.31, "below_conduction_band_eV": 1.15}, {"charges": "0/-1", "above_valence_band_eV": 0.45, "below_conduction_band_eV": 1.0}], "formation_energy_with_fermi_level_at_valence_band_top_eV": {"+1": 0.87, "0": 1.18, "-1": 1.63}, "formation_energy_with_fermi_level_in_mid_gap_eV": 0.9, "growth_for_these_energies": {"favours_the_defect": "most", "chemical_potentials_from_elements_at_0_K_eV": {"Ga": -1.14, "Ge": 0.0}, "in_equilibrium_with": ["the phases into which the crystal would decompose, in its place", "elemental Ge", "solid GeSe from Alexandria", "solid Ga₂S₃ from the Materials Project"]}, "unpaired_electrons": {"+1": 0, "0": 1, "-1": 0}, "capture_of_a_carrier": {"charge_before": 0, "captures": "electron", "zero_phonon_line_eV": 1.0, "relaxation_energy_eV": 0.32, "mean_phonon_energy_meV": 22, "huang_rhys_factor": 14.4, "classical_barrier_to_nonradiative_capture_eV": 0.36, "emission_peak_if_radiative_eV": 0.68, "emission_width_at_300_K_eV": 0.31}}, "structure": {"cell": {"a": 5.877, "b": 5.877, "c": 11.481, "alpha": 101.78, "beta": 102.24, "gamma": 100.62}, "sites": [["Ge", "2i", 0.1279, 0.2457, 0.1247], ["Ge", "2i", 0.2415, 0.6162, 0.6207], ["Ge", "2i", 0.244, 0.8698, 0.3799], ["Ge", "2i", 0.3624, 0.255, 0.8678], ["Se", "2i", 0.2074, 0.6968, 0.1511], ["Se", "2i", 0.2975, 0.8065, 0.8499], ["Se", "2i", 0.3034, 0.2988, 0.3547], ["S", "2i", 0.1889, 0.2113, 0.6501]], "relaxed_in": "r²SCAN+rVV10", "starting_structure": "an ordered model of a disordered alloy, made by putting other elements into a structure from the Materials Project or the Crystallography Open Database and relaxing it with the learned potential PET-OMat"}, "ground_state": {"method": "r²SCAN+rVV10", "program": "our DFT code", "energy_above_hull_meV_per_atom": 31, "magnetic_order": "none"}, "notes_on_the_results": {"notes": ["Charges from +1 to −1 were calculated, in a supercell of 64 atoms whose images lie 11.8 Å apart. There, at one mean-value k-point, away from Γ, VASP relaxed 31 defect structures with PBEsol, and then, with r²SCAN+rVV10, the best at each charge that the defect held. A relaxation stops, often at its first step in the second functional, once it is predicted to gain under 4 meV more in the first or 8 meV in the second, and that gain is counted. One that runs out of steps may have up to 50 meV left. The size correction (after Kumagai and Oba) uses a static permittivity of 17 to 22 by axis. Each of three sites of Ge had its own search through the charges. The numbers here are for the site Ge3, on which the defect costs least in r²SCAN+rVV10, to within 0.05 eV, at a charge of 0. Of the four sites that Ge has, only three were calculated.", "Aligned by the mean electrostatic potential, HSE06's valence-band top lies 0.15 eV below r²SCAN+rVV10's, and its conduction-band bottom 0.21 eV above r²SCAN+rVV10's, whose gap is 1.10 eV with the supercell's settings. Unless it is said below, a deep level stays put while those edges move, so its depth changes by that edge's shift.", "With r²SCAN+rVV10, VASP also relaxed the states that are stable or nearly so in a larger supercell, of 144 atoms whose images lie 15.6 Å apart, and corrected them likewise. That changed their energies by 0.00 eV at +1, +0.01 eV at 0 and −0.01 eV at −1. The results include those changes, while the structures, the relaxation that follows a capture and any other state's energy are the first cell's. Counting from the valence-band top, the first cell alone gave (+1/0) at 0.30 eV; (0/−1) at 0.46 eV.", "At a charge of −1, it has 1 S at 2.60 Å, 2 Se at 2.70 to 2.75 Å and 2 Ge at 3.15 Å, where Ge had 1 S at 2.44 Å and 2 Se at 2.56 Å, and lies 0.3 Å off the site. At a charge of 0, with one unpaired electron and 34% of the atoms' spin on one Ga, it has 1 S at 2.43 Å and 2 Se at 2.54 to 2.58 Å, where Ge had 1 S at 2.44 Å and 2 Se at 2.56 Å. At a charge of +1, it has 1 S at 2.22 Å and 2 Se at 2.33 Å, where Ge had 1 S at 2.44 Å and 2 Se at 2.56 Å, and lies 0.8 Å off the site.", "These energies put the crystal 31 meV per atom above its competing phases of other formulas, so it is taken as level with them, which narrows the chemical potentials' range or fixes them.", "At a charge of 0 the defect can capture an electron from the conduction-band bottom, which frees 1.00 eV. The atoms then move, by 3.5 amu^½ Å in mass-weighted distance, and give 0.32 eV to phonons, so the emission peaks at 0.68 eV. Of that relaxation, 0.06 eV is the correction for the cell's size, mostly for the ions' polarisation beyond it. The motion and its forces are only those within the cell. By the forces that set off that motion, the phonons' mean energy is 22 meV, and so the Huang–Rhys factor is 14. That makes the band 0.20 eV wide at half its height in the cold, and 0.31 eV at 300 K. The two states' parabolas cross 0.36 eV up, which is the classical barrier to capture without light. Any error in HSE06's gap passes into these energies. Stiff modes rule the phonons' mean energy, so the Huang–Rhys factor is a lower bound. In our tests in GaN, this method's emission peaks were 0.15 to 0.9 eV too low.", "The levels on the other sites are only for information, and are from r²SCAN+rVV10's energies in the first supercell, counted from HSE06's valence-band top. On Ge2 it costs as much in mid-gap, and has (+1/0) unsettled at 0.21 eV; (0/−1) at 0.50 eV. On Ge1 it costs 0.09 eV more in mid-gap, and has (+1/0) at 0.33 eV; (0/−1) at 0.52 eV.", "The charge 0 is stable by only 0.07 eV, which is within this method's error, so it may not be stable at all. Only the nearest neighbours are listed, so longer bonds may be left out. An element's sites are numbered in the order in which the structure lists them."]}, "run_times": {"this_property": ["Our DFT code, r²SCAN single point (16 atoms, 32 k-points): 13 s on 4 vCPUs (AMD EPYC).", "Our DFT code, r²SCAN single point (16 atoms, 140 k-points): 18 s on 16 vCPUs (AMD EPYC).", "Our DFT code, r²SCAN single point with band energies, 3 runs (16 atoms): from 8 s (60 k-points, bands at 4 k-points) to 20 s (32 k-points, bands at 133 k-points) on 16 vCPUs (AMD EPYC), summing to 41 s.", "Our DFT code, r²SCAN single point with band energies (16 atoms, 32 k-points, bands at 15 k-points): 17 s on 4 vCPUs (AMD EPYC).", "Our DFT code, HSE06 single point with band energies (16 atoms, 60 k-points, bands at 9 k-points): 6.8 min on 32 vCPUs (AMD EPYC).", "Our DFT code, r²SCAN DFPT Γ-point phonons, permittivity and Born charges with their ground state (16 atoms, 84 k-points, 216-point k-mesh for the density and further k-points of its own for the field's response): 7.6 min on 16 vCPUs (AMD EPYC).", "pydefect, finite-size charge corrections, 44 runs: 2 to 6 s each on 4 vCPUs, summing to 2.2 min.", "Its runs, timed or not, include those on the perfect crystal, and any on an element, but not those behind its hull of competing phases."]}}